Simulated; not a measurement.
{"material": "amorphous SiO₂/largely crystalline HfO₂ with an oxide layer of 75% Be and 25% Ta", "family": "dipole layers between amorphous silica and largely crystalline hafnia", "design": {"dopant": "Be", "codopant": "Ta", "share": 25}, "added_cations_1e14_per_cm2": {"Be": 5.44, "Ta": 1.81}, "method": "Learned potentials made this structure. NEP89 quenched the two films, and PET-MAD relaxed them, and then, with every mass set to 25 u, melted the middle of the stack at 5000 K, held it at 3200 K for 4.5 ps, cooled it to 1400 K in 9 ps and then to 100 K, and relaxed it. r²SCAN at 500 eV (PAW, Γ point, dipole correction) then relaxed it for up to 12 steps, towards 0.12 eV/Å. Atoms tagged 0 stayed where the potentials put them, and those tagged 2 moved as one body. The undoped stacks' and crystalline oxides' values were calculated beforehand in the DFT code, with the same PAW files. A threshold shift is the vacuum step of a blank, which is the same stack with a layer of HfO₂, less this stack's.", "check_against_measurements": "This method missed its check: for six elements, differences between mean shifts were 0.32 V off, where 0.25 was allowed and predicting no change gives 0.44. That supports a large change's direction, and not its size. The other quantities are unchecked. No measured shift was compared for Be.", "limits": "There is no silicon channel, gate metal or fixed charge, and the layer was put at the interface by hand. The potentials have no explicit long-range electrostatics. PET-MAD's energies favour large dipoles more than r²SCAN's do, so it probably exaggerates differences between layers. The slab's free faces can set its gap. The melt's height is fixed by an assumed volume for each oxide, which the added thickness mostly repeats.", "note": "This is one small glass. Its step scatters from glass to glass by 0.6 to 1.2 V, depending on the layer, so only the mean of many is a prediction. A state's shares are as the DFT code divides it among the atoms, and another division would give other shares.", "zero_of_the_shifts": "The blank only adds HfO₂ to HfO₂, which should shift nothing, yet its vacuum step lies 0.26 ± 0.05 V from that of the stack with no layer, for an unknown cause. So the zero of these shifts is unsure by about that much, and those from the blank were mostly more negative than the measured ones.", "threshold_shift_of_all_cells_V": {"mean": 0.172, "standard_error": 0.075, "cells": 128, "mean_from_the_stack_with_no_layer": 0.437}, "r2SCAN": {"vacuum_step_hafnia_less_silica_eV": -1.69, "slab_gap_eV": 3.965, "highest_filled_state_shares": {"O": 0.93, "Si": 0.02, "Hf": 0.03, "Be": 0.02, "Ta": 0.0}, "lowest_empty_state_shares": {"O": 0.39, "Si": 0.01, "Hf": 0.2, "Be": 0.01, "Ta": 0.39}, "threshold_shift_V": 0.307, "largest_force_left_eV_per_angstrom": 0.087, "dopants": {"Be": {"effective_coordination_number": 3.47, "oxygen_bond_angstrom": 1.623, "share_of_its_oxygens_on_Si": 0.56, "share_of_its_oxygens_on_Hf": 0.39}, "Ta": {"effective_coordination_number": 5.21, "oxygen_bond_angstrom": 1.937, "share_of_its_oxygens_on_Si": 0.3, "share_of_its_oxygens_on_Hf": 0.6}}, "Si_O_Si_bridges": 43, "oxygens_on_one_Si": 10, "O_O_bonds": 0}, "structure_from_the_learned_potentials": {"cell_angstrom": [10.5, 10.5, 28.0], "elements": "O O O O O O O O Si O Si O O O Si O Si O O Si O Si O O Si Si Si O O O Si O O O Si O Si O O O Si O O O O O O O O Si Si Si Si O Si O O O O Si O O Si O Si O Si O O O Si Si Hf O O Hf Hf O O O O Hf O O O O O Hf O Hf O O O O Hf O O Hf O Hf O Hf O O O O O O Hf O O O O Hf Hf Hf O Hf O O Hf O O O Hf O Hf O O O Hf Hf O O Hf O Hf O O O Hf O Hf O O O Be Ta O O Be Be O Be O O O Be O O Be Ta O", "tags": "0010101011011011001010000001111001010101011010001010001011110011101010112121222212122121111211212112121222112222121121221121221221221121111212111111111111111111111", "positions_angstrom": [[5.346, 7.885, 5.489], [6.791, 5.822, 5.889], [9.617, 0.032, 9.532], [0.037, 2.566, 6.705], [6.652, 8.372, 12.296], [3.437, 4.273, 8.124], [5.926, 7.951, 14.927], [1.665, 0.792, 5.736], [3.403, 10.231, 13.466], [8.292, 2.111, 10.196], [1.586, 2.216, 6.499], [7.524, 4.676, 10.129], [1.153, 9.292, 10.565], [2.336, 8.826, 7.235], [8.118, 0.686, 9.468], [1.359, 5.45, 11.477], [7.77, 0.373, 6.337], [4.191, 5.452, 5.865], [5.083, 10.061, 13.576], [1.474, 7.513, 7.711], [5.972, 2.829, 10.786], [8.383, 5.905, 6.159], [7.542, 0.557, 7.933], [5.347, 9.317, 7.685], [9.937, 8.491, 5.949], [5.214, 8.133, 8.8], [2.143, 9.734, 5.874], [2.142, 3.153, 12.995], [3.174, 10.25, 11.861], [3.884, 8.64, 9.7], [10.082, 9.643, 10.816], [5.153, 6.782, 7.884], [8.458, 3.424, 8.024], [3.904, 4.397, 11.584], [2.932, 2.97, 8.939], [7.156, 10.288, 10.452], [5.375, 6.476, 6.287], [9.707, 0.014, 12.2], [8.534, 5.994, 7.784], [3.345, 1.112, 14.493], [9.028, 3.075, 6.526], [7.926, 3.425, 12.511], [9.956, 5.085, 9.617], [8.937, 9.77, 6.038], [2.808, 7.642, 11.812], [9.098, 7.178, 5.412], [3.725, 9.862, 5.433], [1.899, 6.135, 6.932], [1.654, 3.824, 9.603], [8.52, 4.809, 8.894], [7.34, 8.72, 10.862], [2.922, 4.879, 6.693], [5.168, 9.394, 6.056], [10.449, 7.977, 7.403], [9.138, 0.209, 13.703], [0.84, 8.941, 5.17], [6.505, 7.898, 9.744], [8.957, 8.423, 10.878], [1.618, 1.933, 16.96], [2.475, 4.554, 12.345], [6.382, 10.398, 5.623], [2.355, 1.893, 7.885], [2.767, 8.928, 10.914], [3.678, 2.241, 10.156], [7.491, 3.278, 11.007], [8.192, 1.866, 5.829], [4.536, 2.883, 11.421], [2.261, 3.598, 5.901], [1.484, 6.768, 9.213], [8.988, 4.465, 5.674], [1.011, 5.299, 9.852], [6.368, 8.97, 13.771], [3.997, 2.337, 22.405], [9.343, 0.443, 19.098], [2.708, 4.09, 22.775], [5.628, 7.434, 16.869], [1.332, 4.089, 21.305], [0.21, 9.339, 21.009], [7.99, 5.832, 20.815], [7.984, 9.334, 20.814], [9.25, 7.826, 18.52], [3.994, 9.337, 22.406], [1.072, 4.341, 15.471], [5.463, 5.838, 21.007], [5.148, 7.587, 22.826], [4.259, 5.823, 16.478], [2.736, 9.337, 20.823], [5.474, 3.908, 16.351], [6.794, 7.559, 19.132], [0.536, 3.896, 17.348], [6.726, 3.645, 14.958], [7.954, 7.586, 22.767], [6.466, 2.478, 17.495], [10.362, 10.266, 14.683], [1.331, 7.59, 21.307], [3.788, 3.864, 14.973], [2.703, 0.587, 22.777], [2.754, 9.496, 18.562], [1.868, 5.6, 17.432], [4.0, 5.837, 22.403], [6.751, 0.575, 19.165], [6.583, 4.089, 21.3], [1.517, 0.614, 19.131], [10.394, 7.59, 22.83], [5.15, 4.088, 22.828], [2.706, 7.59, 22.779], [1.444, 3.753, 19.145], [2.516, 5.772, 13.494], [9.242, 9.337, 22.398], [2.74, 5.841, 20.822], [0.212, 2.339, 21.009], [5.458, 9.339, 21.01], [4.086, 4.142, 18.707], [9.244, 2.338, 22.399], [5.414, 0.652, 17.427], [10.497, 0.602, 17.495], [5.146, 0.588, 22.83], [2.999, 2.35, 18.716], [7.953, 0.59, 22.763], [10.393, 0.588, 22.827], [0.392, 7.26, 17.46], [4.091, 0.63, 19.057], [7.956, 4.09, 22.776], [6.721, 5.764, 17.122], [6.576, 0.589, 21.298], [7.986, 2.346, 20.815], [7.954, 9.407, 18.617], [0.215, 5.84, 21.014], [10.397, 4.087, 22.829], [8.463, 0.204, 16.816], [1.329, 0.589, 21.305], [9.244, 5.836, 22.401], [8.476, 1.576, 14.332], [1.683, 7.574, 19.144], [6.578, 7.589, 21.297], [4.112, 7.741, 18.269], [3.27, 5.958, 18.78], [3.545, 10.251, 16.807], [1.006, 9.326, 17.293], [2.738, 2.335, 20.823], [8.02, 5.957, 18.684], [5.46, 2.339, 21.01], [7.996, 2.214, 18.727], [9.78, 5.436, 17.771], [6.071, 0.935, 15.419], [1.866, 7.224, 15.665], [3.031, 1.167, 16.159], [2.604, 5.394, 15.396], [9.57, 2.577, 17.525], [0.445, 7.598, 13.101], [7.704, 3.006, 13.941], [3.348, 2.674, 13.87], [2.45, 9.241, 14.222], [7.625, 0.666, 15.492], [9.88, 7.741, 15.798], [7.778, 9.782, 14.123], [7.394, 4.114, 19.227], [5.175, 1.138, 14.161], [4.672, 2.217, 12.919], [4.083, 2.211, 16.879], [1.686, 6.87, 12.436], [0.707, 8.469, 14.66], [6.322, 9.285, 17.316]]}, "structure_after_r2SCAN": {"cell_angstrom": [10.5, 10.5, 28.0], "elements": "O O O O O O O O Si O Si O O O Si O Si O O Si O Si O O Si Si Si O O O Si O O O Si O Si O O O Si O O O O O O O O Si Si Si Si O Si O O O O Si O O Si O Si O Si O O O Si Si Hf O O Hf Hf O O O O Hf O O O O O Hf O Hf O O O O Hf O O Hf O Hf O Hf O O O O O O Hf O O O O Hf Hf Hf O Hf O O Hf O O O Hf O Hf O O O Hf Hf O O Hf O Hf O O O Hf O Hf O O O Be Ta O O Be Be O Be O O O Be O O Be Ta O", "tags": "0010101011011011001010000001111001010101011010001010001011110011101010112121222212122121111211212112121222112222121121221121221221221121111212111111111111111111111", "positions_angstrom": [[5.346, 7.885, 5.489], [6.791, 5.822, 5.889], [9.675, -0.012, 9.455], [0.037, 2.566, 6.705], [6.783, 8.219, 12.203], [3.437, 4.273, 8.124], [6.025, 7.752, 14.792], [1.665, 0.792, 5.736], [3.469, 10.045, 13.385], [8.398, 2.072, 10.164], [1.586, 2.216, 6.499], [7.536, 4.646, 10.134], [1.203, 9.205, 10.451], [2.336, 8.826, 7.235], [8.18, 0.653, 9.44], [1.438, 5.386, 11.434], [7.77, 0.373, 6.337], [4.191, 5.452, 5.865], [5.153, 9.869, 13.43], [1.474, 7.513, 7.711], [6.045, 2.708, 10.668], [8.383, 5.905, 6.159], [7.542, 0.557, 7.933], [5.347, 9.317, 7.685], [9.937, 8.491, 5.949], [5.214, 8.133, 8.8], [2.143, 9.734, 5.874], [2.261, 3.037, 12.834], [3.171, 10.172, 11.806], [3.896, 8.612, 9.662], [10.143, 9.56, 10.704], [5.153, 6.782, 7.884], [8.458, 3.424, 8.024], [4.031, 4.321, 11.505], [2.932, 2.97, 8.939], [7.263, 10.242, 10.462], [5.375, 6.476, 6.287], [9.819, -0.131, 12.131], [8.534, 5.994, 7.784], [3.41, 0.942, 14.346], [9.028, 3.075, 6.526], [7.956, 3.347, 12.458], [9.958, 5.066, 9.62], [8.937, 9.77, 6.038], [2.874, 7.572, 11.748], [9.098, 7.178, 5.412], [3.725, 9.862, 5.433], [1.899, 6.135, 6.932], [1.645, 3.79, 9.591], [8.52, 4.809, 8.894], [7.429, 8.648, 10.779], [2.922, 4.879, 6.693], [5.168, 9.394, 6.056], [10.449, 7.977, 7.403], [9.238, 0.065, 13.62], [0.84, 8.941, 5.17], [6.546, 7.89, 9.67], [9.038, 8.33, 10.739], [1.721, 1.672, 16.749], [2.583, 4.462, 12.232], [6.382, 10.398, 5.623], [2.355, 1.893, 7.885], [2.787, 8.859, 10.857], [3.701, 2.19, 10.106], [7.541, 3.212, 10.951], [8.192, 1.866, 5.829], [4.622, 2.786, 11.331], [2.261, 3.598, 5.901], [1.482, 6.744, 9.206], [8.988, 4.465, 5.674], [1.016, 5.274, 9.828], [6.458, 8.8, 13.666], [4.117, 2.043, 22.188], [9.472, 0.13, 18.883], [2.828, 3.796, 22.558], [5.744, 7.189, 16.731], [1.452, 3.794, 21.088], [0.33, 9.045, 20.792], [8.11, 5.538, 20.598], [8.104, 9.04, 20.597], [9.342, 7.527, 18.36], [4.114, 9.043, 22.189], [1.168, 4.105, 15.265], [5.583, 5.544, 20.79], [5.268, 7.293, 22.609], [4.329, 5.625, 16.367], [2.856, 9.043, 20.606], [5.54, 3.677, 16.253], [6.882, 7.267, 18.896], [0.635, 3.61, 17.126], [6.796, 3.434, 14.874], [8.074, 7.292, 22.55], [6.541, 2.207, 17.344], [10.437, 10.131, 14.651], [1.451, 7.296, 21.09], [3.87, 3.66, 14.855], [2.823, 0.293, 22.56], [2.857, 9.226, 18.342], [1.955, 5.307, 17.254], [4.12, 5.543, 22.186], [6.86, 0.284, 18.973], [6.703, 3.794, 21.083], [1.62, 0.348, 18.909], [10.514, 7.296, 22.613], [5.27, 3.793, 22.611], [2.826, 7.296, 22.561], [1.546, 3.47, 18.931], [2.656, 5.66, 13.397], [9.362, 9.043, 22.181], [2.86, 5.547, 20.605], [0.332, 2.045, 20.792], [5.578, 9.045, 20.793], [4.204, 3.882, 18.481], [9.364, 2.044, 22.182], [5.516, 0.387, 17.245], [10.594, 0.334, 17.258], [5.266, 0.294, 22.613], [3.096, 2.068, 18.52], [8.073, 0.296, 22.546], [10.513, 0.294, 22.61], [0.464, 6.964, 17.289], [4.196, 0.349, 18.87], [8.076, 3.796, 22.559], [6.802, 5.481, 16.942], [6.696, 0.295, 21.081], [8.106, 2.052, 20.598], [8.07, 9.131, 18.418], [0.335, 5.546, 20.797], [10.517, 3.792, 22.612], [8.493, 0.018, 16.661], [1.449, 0.294, 21.088], [9.364, 5.542, 22.184], [8.565, 1.429, 14.219], [1.781, 7.29, 18.929], [6.698, 7.295, 21.08], [4.214, 7.518, 18.111], [3.383, 5.701, 18.565], [3.64, 10.0, 16.61], [1.102, 9.061, 17.075], [2.858, 2.041, 20.606], [8.125, 5.657, 18.47], [5.58, 2.045, 20.792], [8.103, 1.913, 18.51], [9.864, 5.149, 17.534], [6.14, 0.733, 15.242], [1.905, 6.996, 15.557], [3.123, 0.938, 15.987], [2.689, 5.18, 15.263], [9.685, 2.3, 17.339], [0.535, 7.482, 13.021], [7.782, 2.846, 13.857], [3.433, 2.51, 13.733], [2.556, 9.039, 14.171], [7.682, 0.472, 15.331], [9.921, 7.54, 15.666], [7.866, 9.637, 14.025], [7.517, 3.82, 19.017], [5.266, 0.98, 13.984], [4.775, 2.084, 12.81], [4.175, 1.953, 16.711], [1.785, 6.766, 12.374], [0.783, 8.31, 14.6], [6.431, 9.035, 17.131]]}, "run_times": ["melt and quench of 2 cells with the learned potential PET-MAD, 64 runs (163 atoms): 3,108 to 7,064 s each on 4 vCPUs (AMD EPYC).", "r²SCAN relaxation, 128 runs (163 atoms): 104 to 1,560 s each on 16 vCPUs (AMD EPYC, Intel Xeon).", "HSE06 single point, 4 runs (163 atoms): 369 to 661 s each on 16 vCPUs (AMD EPYC, Intel Xeon)."]}